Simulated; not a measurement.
{"formula": "ZrS2", "space_group": "P6_3mc", "property": "point defect", "of": {"defect": "Zr vacancy"}, "method": {"name": "HSE06 supercell at one k-point, with the atoms held where r²SCAN+rVV10 left them after a search in PBEsol, and corrected for its size", "program": "VASP 6.6.1, with our DFT code for the band gap and the permittivities, and pydefect 0.10.1 for the correction"}, "notes": ["Charges from +2 to −4 were calculated, in a supercell of 54 atoms whose images lie 11.0 Å apart. There, at one mean-value k-point, away from Γ, VASP relaxed 49 defect structures with PBEsol, and then, with r²SCAN+rVV10, the best at each charge that the defect held. A relaxation stops, often at its first step in the second functional, once it is predicted to gain under 4 meV more in the first or 8 meV in the second, and that gain is counted. One that runs out of steps may have up to 50 meV left. The size correction (after Kumagai and Oba) uses a static permittivity of 5 to 43 by axis.", "The remaining notes are on the crystal's structure and ground state.", "The gap in r²SCAN+rVV10 is typically 20 to 30% too narrow, by our tests."], "caution": "Some of these results are doubtful; see the notes after them.", "values": {"host_band_gap_eV": 1.78, "stable_charges": [2, 0, -2], "transition_levels": [{"charges": "+2/0", "above_valence_band_eV": 0.46, "below_conduction_band_eV": 1.33}, {"charges": "0/-2", "above_valence_band_eV": 1.27, "below_conduction_band_eV": 0.52}]}, "structure": {"cell": {"a": 3.677, "c": 11.854}, "sites": [["Zr", "2b", "1/3", "2/3", 0], ["S", "2a", 0, 0, 0.1216], ["S", "2b", "1/3", "2/3", 0.3785]], "relaxed_in": "r²SCAN+rVV10", "starting_structure": "a calculated one from the Open Quantum Materials Database"}, "ground_state": {"method": "r²SCAN+rVV10", "program": "our DFT code", "energy_above_hull_meV_per_atom": 0, "magnetic_order": "none"}, "notes_on_the_results": {"notes": ["VASP then ran HSE06 on seven of the defect's structures and on the perfect cell, with the atoms held. Those are the states that were stable in r²SCAN or might become so, and the hybrid hasn't tested any other charge. The valence-band top is the perfect cell's highest level, moved by r²SCAN's step from its k-point to the true top, and the gap of 1.8 eV is HSE06's by our DFT code.", "As the Fermi level rises through the gap, the defect's charge goes from +2 to 0, then −2. (+2/0) lies 0.46 eV above the valence-band top and 1.33 eV below the conduction-band bottom. It takes more than one electron at once (negative U), and there the charge +1 lies 0.27 eV higher. (0/−2) lies 1.27 eV above the valence-band top and 0.52 eV below the conduction-band bottom. It takes more than one electron at once (negative U), and there the charge −1 lies 0.50 eV higher.", "Counting from the valence-band top, the study from r²SCAN+rVV10's energies, in the same gap, has (+2/0) at 0.41 eV; (0/−2) at 1.18 eV; (−2/−4) at 1.57 eV.", "At a charge of −2, its 6 nearest S (at first 2.57 Å away) move by up to 0.3 Å outwards and 0.7 Å inwards, and two S have formed a bond of 2.10 Å. At a charge of 0, one S atom nearby moves 2.0 Å towards the site, and then has 2 S at 2.10 Å. At a charge of +2, one S atom nearby moves 2.9 Å, into the empty site, and then has 3 S at 2.12 to 2.16 Å.", "At a charge of −2 or above, the vacancy's holes can bond the anions around it in many ways. So further starting structures brought those anions together, or moved one towards the empty site. The most promising new structures, if any, were also relaxed in r²SCAN+rVV10, and count where it finds them clearly lower. A still lower one isn't ruled out. Not every starting structure settled in the search for a distortion that traps a hole at a charge of −4, so a lower state at a charge of −3 may have been missed.", "At a charge of +2 it has in effect become S on Zr's site beside a vacancy of S. No barrier to that change was calculated, so a plain vacancy may persist, with other levels. Only the nearest neighbours are listed, so longer bonds may be left out."], "on_the_method": {"known_error": "This sort of defect wasn't checked systematically, but donors' levels deeper than 0.1 eV were 0.3 eV from measured ones on average, and anion vacancies' 0.5 eV."}}, "run_times": {"this_property": ["Our DFT code, r²SCAN single point, 2 runs (6 atoms): 6 s (72 k-points) and 8 s (400 k-points) on 4 vCPUs (AMD EPYC).", "Our DFT code, r²SCAN single point with band energies, 4 runs (6 atoms): from 6 s (72 k-points, bands at 24 k-points) to 9 s (72 k-points, bands at 64 k-points) on 4 vCPUs (AMD EPYC), summing to 30 s.", "Our DFT code, HSE06 single point with band energies (6 atoms, 192 k-points, bands at 1 k-point): 22 s on 16 vCPUs (AMD EPYC).", "Our DFT code, r²SCAN DFPT Γ-point phonons, permittivity and Born charges with their ground state (6 atoms, 192 k-points, 576-point k-mesh for the density and further k-points of its own for the field's response): 22 s on 16 vCPUs (AMD EPYC).", "pydefect, finite-size charge corrections, 49 runs: 2 to 4 s each on 4 vCPUs, summing to 1.9 min.", "Its runs, timed or not, include those on the perfect crystal, and the semilocal search for the defect's structures."]}}